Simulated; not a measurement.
{"formula": "SrNi5P2", "space_group": "Immm", "property": "plasma frequency and Fermi velocity", "method": {"name": "r²SCAN", "program": "The DFT code and BoltzTraP2 26.3.1", "known_error": "In our tests on 28 metals, its plasma frequencies missed the measured ones by 13% in the median and were mostly too high, most of all in the magnets Fe and FeSn, at 1.7 and 2.6 times the measured."}, "notes": ["BoltzTraP2 interpolated the bands from 2178 irreducible k-points. The sums over the Fermi surface are at 300 K, without spin–orbit coupling. The plasma frequency is Drude's, unscreened. All electrons are taken to have one mean free path λ, which isn't calculated. Correlations that make electrons heavier are left out.", "These are the figures of the magnetic order that is given, and can change much with that order."], "caution": "The crystal's structure or ground state is in some doubt; see the notes after the results.", "structure": {"cell": {"a": 3.676, "b": 6.453, "c": 9.158}, "sites": [["Sr", "2a", 0, 0, 0], ["Ni", "2d", 0.5, 0, 0.5], ["Ni", "8l", 0, 0.1861, 0.3363], ["P", "4j", 0.5, 0, 0.2634]], "relaxed_in": "r²SCAN", "starting_structure": "a calculated one from the Alexandria database"}, "values": {"plasma_frequency_eV": 3.05, "rms_fermi_velocity_1e5_m_per_s": 2.71, "resistivity_times_mean_free_path_1e-16_ohm_m2": 16.4, "lowest_plasma_frequency_eV": 2.65, "highest_plasma_frequency_eV": 3.44, "resistivity_times_mean_free_path_along_best_axis_1e-16_ohm_m2": 12.6, "resistivity_times_mean_free_path_along_worst_axis_1e-16_ohm_m2": 22.5, "spin_polarisation_of_current_percent": 9}, "ground_state": {"method": "r²SCAN", "program": "dft", "energy_above_hull_meV_per_atom": 44, "magnetic_order": "ferromagnetic", "kind_of_order_is_decided_in_this_method": false}, "notes_on_the_results": {"notes": ["The plasma frequency is 3.44 eV along a, 3.00 along b and 2.65 along c, with a root mean square of 3.05.", "The resistivity times λ is 12.6 × 10⁻¹⁶ Ω m² along a, 17.0 along b and 22.5 along c, with a harmonic mean of 16.4.", "The mean plasma frequency is 2.25 eV for the majority spin and 2.06 eV for the minority spin, which add in squares. In these sums the two spins have 0.28 and 0.38 states per eV and atom, with root-mean-square velocities of 3.07 and 2.41 × 10⁵ m/s. With one relaxation time, the current's spin polarisation is 9%, in favour of the majority spin.", "The remaining notes are on the crystal's structure and ground state.", "The magnetic order is undecided, since the lowest states are too close to rank with confidence. DFT often gives a metal weak moments that the real one lacks, so this one's may not be real."]}, "run_times": {"this_property": ["r²SCAN single point with band energies, 11 runs (8 atoms, 864 k-points, spin-polarised): from 15 s (bands at 298 k-points) to 28 s (bands at 416 k-points) on 16 vCPUs, summing to 4.2 min.", "BoltzTraP2, band interpolation and Boltzmann transport, 4 runs (8 atoms, 12 bands): from 6 s (120 irreducible k-points) to 28 s (2,178 irreducible k-points) on 4 vCPUs (AMD EPYC), summing to 49 s.", "Together these used 71 vCPU-minutes."]}}